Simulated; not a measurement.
{"material": "amorphous Ge₃₄As₂₈Te₃₈", "family": "infrared chalcogenide glasses", "design": {"base": "Ge", "second": "As", "second_percent": 28, "third": "Te", "third_percent": 38, "fourth": null, "fourth_percent": 0}, "nominal_atomic_percent": {"As": 28.0, "Ge": 34.0, "Te": 38.0}, "method": "One cell of this glass, which learned potentials quenched from the melt and DFT then relaxed. One cell's values scatter about the glass's. The melts were cooled under a load, which was chosen to bring six trial glasses near their measured densities. So fast a quench leaves more disorder than a real glass has, and the composition may really crystallise or unmix. VASP then calculated the cells in r²SCAN+rVV10 at one k-point, without spin. A cell counts as relaxed if no force is over 0.15 eV/Å. A learned potential proposes how the ions follow a strain or a field, and directions in which it slides are pinned. That can leave one cell's modulus a fifth too high. The moduli are Voigt's averages, an upper bound. Neighbours are counted within 0.4 Å of the sum of their covalent radii but not across four-membered rings, and their means are over the atoms. The mean bond length averages each kind of bond's median. The formation energy is from the elements' crystals and molecules, whose runs had their own cutoff and k-meshes, with no correction. The electrons' responses are plain r²SCAN's. The spectrum is of independent electrons on a finer mesh, with the empty bands raised by HSE06's shift. Tauc's line is fitted where α is 100,000 to 400,000 per cm. The index is at 1550 nm, from that spectrum alone. The index leaves out the defects' absorption, below the Tauc gap or under 0.25 eV in r²SCAN. A nearly gapless cell's index can be a fifth from the others'.", "check_against_measurements": {"summary": "Against measurements on chalcogenide films and glasses, this method's mean error, and its root-mean-square error in a change, were: density 3% low and 4% (32 cases, and 1 with no value); Young's modulus 14% low and 20% (32 cases); index 7% high and 11% (18 cases); dielectric constant κ 4% high and 24% (8 cases, and 2 with no value); Tauc gap 22% low and 29% (27 cases). Over amorphous materials of all sorts, they were 1% high and 2% for 50 bond lengths, and 1% high and 13% for 53 coordination numbers. Between like materials the Tauc gap did no better than predicting no change. There were too few cases to judge dielectric constant κ. No formation energy or thermal conductivity was compared.", "properties": {"density": {"bar": "met", "least_change_taken_as_resolved": "10%"}, "Young's modulus": {"bar": "missed, with an error in a change of 20%, against a bar of 13% and 44% for predicting no change", "least_change_taken_as_resolved": "22%"}, "refractive index": {"bar": "missed, with an error in a change of 11%, against a bar of 3.5% and 22% for predicting no change", "least_change_taken_as_resolved": "13%"}, "mean bond length": {"bar": "missed, with an error in a change of 2.7% among films, against a bar of 2% and 22% for predicting no change", "least_change_taken_as_resolved": "4%"}, "mean coordination number": {"bar": "missed, with an error in a change of 13% (15% among films), against a bar of 10% and 69% for predicting no change", "least_change_taken_as_resolved": "17%"}}, "failed": {"Tauc gap, between like materials": "an error in a change of 29%, against a bar of 9% and 24% for predicting no change"}}, "doubts": ["Its gap in r²SCAN is under 0.25 eV on the spectrum's finer mesh, and defect levels often inflate such a cell's ε∞, which here is 17.5."], "atoms_in_the_cell": {"As": 28, "Ge": 34, "Te": 38}, "density_g_per_cm3": 5.193, "youngs_modulus_gpa": 26.002, "mean_coordination": 2.98, "mean_bond_length_angstrom": 2.577, "formation_energy_ev_per_atom": 0.077, "static_dielectric_constant": 22.568, "refractive_index": 4.285, "tauc_gap_ev": 0.464, "bulk_modulus_gpa": 21.729, "shear_modulus_gpa": 9.996, "electronic_dielectric_constant": 17.529, "hse06_gap_between_levels_at_gamma_ev": 0.607, "failures": [], "structure_from_the_learned_potential": {"cubic_cell_side_angstrom": 14.481, "positions_angstrom": {"As": [[12.809, 6.6, 11.231], [9.217, 7.986, 11.744], [10.144, 14.005, 13.37], [5.465, 13.85, 12.751], [9.704, 4.05, 11.898], [14.025, 6.53, 1.234], [8.022, 11.232, 11.209], [11.769, 14.316, 8.273], [11.297, 10.44, 1.197], [2.371, 9.079, 7.946], [0.726, 9.743, 6.203], [11.744, 6.956, 2.041], [11.247, 6.116, 14.221], [13.642, 0.633, 6.821], [8.935, 7.039, 14.021], [8.253, 0.91, 10.417], [5.785, 1.464, 1.153], [7.343, 10.827, 5.805], [1.247, 10.194, 1.527], [4.565, 13.872, 10.425], [10.753, 2.116, 8.331], [3.727, 3.263, 11.56], [6.968, 2.516, 9.042], [3.674, 11.198, 8.125], [13.394, 13.613, 11.234], [7.28, 1.088, 12.697], [7.436, 4.348, 10.748], [3.963, 0.895, 14.01]], "Ge": [[4.654, 1.809, 9.783], [9.861, 11.22, 3.03], [10.055, 8.041, 7.367], [6.015, 3.196, 12.442], [7.091, 7.025, 10.937], [11.969, 0.897, 12.325], [0.111, 2.263, 2.519], [4.852, 4.237, 4.069], [1.896, 12.791, 7.372], [4.882, 10.781, 5.98], [13.137, 8.258, 9.352], [10.192, 0.484, 2.749], [11.766, 12.695, 0.275], [2.571, 4.874, 3.227], [6.957, 13.32, 10.088], [7.652, 8.575, 6.83], [11.407, 2.721, 10.664], [1.461, 12.002, 14.33], [4.496, 1.785, 3.284], [13.789, 7.947, 7.03], [1.202, 0.478, 8.321], [4.338, 12.662, 4.473], [2.853, 13.752, 0.999], [9.129, 9.383, 0.43], [2.165, 0.798, 2.877], [3.323, 7.872, 11.394], [10.456, 6.119, 10.804], [0.348, 8.499, 14.416], [13.725, 12.257, 13.296], [10.217, 13.772, 6.399], [13.898, 5.238, 5.147], [11.34, 3.766, 0.673], [3.565, 9.929, 0.774], [6.221, 6.967, 5.459]], "Te": [[3.993, 5.449, 10.087], [10.438, 12.217, 11.407], [6.191, 8.622, 8.986], [8.362, 13.206, 2.322], [0.982, 6.032, 7.25], [11.018, 11.507, 5.355], [5.732, 0.277, 5.044], [9.872, 1.54, 5.084], [1.257, 3.24, 4.881], [9.372, 2.11, 0.878], [8.159, 12.467, 7.78], [8.209, 9.212, 2.918], [14.032, 11.712, 7.463], [7.344, 10.983, 13.744], [6.961, 5.636, 3.287], [5.938, 4.023, 0.408], [1.071, 0.601, 10.953], [12.567, 13.933, 2.425], [10.997, 9.765, 9.097], [5.015, 7.882, 1.303], [3.033, 2.234, 7.756], [1.716, 6.707, 13.136], [2.067, 3.535, 1.054], [4.225, 8.605, 4.683], [11.757, 7.85, 5.354], [13.321, 2.44, 13.996], [4.814, 12.118, 1.866], [9.889, 5.608, 8.295], [12.953, 3.134, 7.271], [13.109, 9.732, 12.801], [1.777, 13.166, 4.657], [4.944, 4.929, 6.589], [13.621, 4.241, 10.512], [0.867, 9.461, 10.144], [0.918, 7.044, 3.424], [5.414, 6.998, 13.028], [11.726, 4.53, 3.154], [3.299, 10.859, 12.805]]}}, "structure_relaxed_by_dft": {"cubic_cell_side_angstrom": 14.44, "positions_angstrom": {"As": [[12.727, 6.59, 11.155], [9.272, 8.008, 11.682], [10.05, 13.842, 13.336], [5.431, 13.859, 12.804], [9.532, 4.088, 11.843], [14.047, 6.523, 1.211], [7.987, 11.129, 11.128], [11.827, 14.315, 8.158], [11.231, 10.286, 1.155], [2.362, 9.071, 7.871], [0.703, 9.803, 6.155], [11.754, 6.82, 2.04], [11.386, 6.082, 14.118], [13.676, 0.825, 6.751], [8.995, 6.891, 13.906], [8.225, 0.805, 10.507], [5.679, 1.513, 1.135], [7.337, 10.712, 5.675], [1.117, 10.201, 1.567], [4.582, 13.716, 10.503], [10.77, 2.129, 8.402], [3.654, 3.184, 11.532], [6.951, 2.321, 9.044], [3.678, 11.187, 8.078], [13.32, 13.557, 11.126], [7.183, 1.154, 12.73], [7.332, 4.319, 10.556], [3.84, 0.923, 13.982]], "Ge": [[4.655, 1.667, 9.831], [9.855, 11.206, 3.015], [10.001, 8.029, 7.261], [5.971, 3.278, 12.365], [7.108, 7.078, 10.904], [11.863, 0.777, 12.312], [0.018, 2.2, 2.706], [4.857, 4.271, 4.027], [1.896, 12.8, 7.395], [4.904, 10.749, 5.923], [13.068, 8.22, 9.262], [10.222, 0.596, 2.642], [11.705, 12.535, 0.232], [2.529, 4.863, 3.212], [6.964, 13.179, 10.021], [7.627, 8.574, 6.803], [11.299, 2.693, 10.77], [1.423, 11.98, 14.313], [4.419, 1.837, 3.27], [13.698, 7.99, 6.929], [1.213, 0.545, 8.308], [4.38, 12.645, 4.437], [2.782, 13.727, 1.039], [9.04, 9.259, 0.436], [2.113, 0.801, 2.934], [3.425, 7.633, 11.37], [10.397, 6.088, 10.682], [0.377, 8.494, 14.333], [13.678, 12.207, 13.204], [10.191, 13.856, 6.307], [13.87, 5.236, 5.245], [11.522, 3.704, 0.54], [3.473, 9.858, 0.911], [6.205, 6.981, 5.448]], "Te": [[3.702, 5.29, 9.956], [10.38, 12.208, 11.246], [6.175, 8.664, 8.958], [8.37, 13.246, 2.413], [0.958, 6.074, 7.302], [11.133, 11.579, 5.277], [5.724, 0.344, 5.004], [10.169, 1.738, 4.948], [1.277, 3.255, 4.948], [9.429, 2.207, 0.711], [7.982, 12.664, 7.569], [7.93, 9.421, 2.92], [13.983, 11.714, 7.515], [7.414, 11.011, 13.679], [7.016, 5.659, 3.307], [5.803, 4.088, 0.403], [0.981, 0.7, 10.92], [12.504, 13.815, 2.359], [10.905, 9.751, 8.977], [4.909, 7.826, 1.46], [3.212, 2.064, 7.687], [1.748, 6.609, 13.168], [1.843, 3.53, 1.083], [4.108, 8.563, 4.768], [11.669, 7.888, 5.227], [13.393, 2.03, 14.061], [4.776, 12.105, 1.851], [9.933, 5.587, 8.157], [12.99, 3.262, 7.499], [13.084, 9.681, 12.715], [1.815, 13.076, 4.672], [4.979, 4.948, 6.57], [13.554, 4.16, 11.023], [0.855, 9.373, 10.099], [1.002, 7.037, 3.404], [5.609, 7.128, 13.061], [11.943, 4.348, 3.055], [3.292, 10.757, 12.889]]}}, "run_times": ["melt and quench on a learned NEP in LAMMPS, and an anneal on PET-MAD-S 1.6, 6 runs (100 atoms): 698 to 1,151 s each on 4 vCPUs (AMD EPYC, Intel Xeon).", "r²SCAN+rVV10 relaxation in VASP, 6 runs (100 atoms): 418 to 1,253 s each on 16 vCPUs (AMD EPYC, Intel Xeon).", "r²SCAN response to a field in VASP, 4 runs (100 atoms): 1,344 to 3,322 s each on 16 vCPUs (AMD EPYC, Intel Xeon).", "r²SCAN+rVV10 force constants in VASP, 4 runs (100 atoms): 587 to 820 s each on 16 vCPUs (AMD EPYC).", "r²SCAN+rVV10 elastic constants in VASP, 6 runs (100 atoms): 793 to 1,405 s each on 16 vCPUs (AMD EPYC, Intel Xeon).", "HSE06 levels in VASP, 4 runs (100 atoms): 145 to 276 s each on 16 vCPUs (AMD EPYC, Intel Xeon).", "r²SCAN optical spectrum in VASP, 4 runs (100 atoms): 542 to 740 s each on 16 vCPUs (AMD EPYC, Intel Xeon)."]}